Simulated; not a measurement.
{"formula": "Ta6NiRu", "space_group": "Pm-3", "property": "electric field gradients and quadrupole couplings", "method": {"name": "r²SCAN", "program": "dft", "known_error": "In our tests on 74 crystals, 83 quadrupole couplings of various elements lay typically 10% from the measured ones, and within 25% four times in five, though small ones can be far off."}, "notes": ["The gradients are for atoms at rest. Vzz is the tensor's principal value of largest size. A coupling is the size of eQVzz/h, for the isotope's tabulated quadrupole moment Q (Stone, IAEA, INDC(NDS)-0833, 2021).", "Spin–orbit coupling is left out, which can move the gradients at and beside Ta. In our tests it moved some heavy elements' by next to nothing, and Bi's in Bi₂Se₃ by over half."], "structure": {"cell": {"a": 5.102}, "sites": [["Ta", "6f", 0.2505, 0, 0.5], ["Ni", "1a", 0, 0, 0], ["Ru", "1b", 0.5, 0.5, 0.5]], "relaxed_in": "r²SCAN", "starting_structure": "a guess, made by putting other elements into a structure that a learned potential had relaxed, and scaling its cell"}, "values": {"sites": {"Ta": {"Vzz_1e21_V_per_m2": 24.0, "asymmetry": 0.7, "Vzz_axis": "along ⟨100⟩ (towards a neighbouring Ta)", "isotope": "181Ta", "quadrupole_coupling_size_MHz": 1837, "highest_NQR_line_MHz": 373}, "Ni": {"Vzz_1e21_V_per_m2": 0.0}, "Ru": {"Vzz_1e21_V_per_m2": 0.0}}}, "ground_state": {"method": "r²SCAN", "program": "dft", "energy_above_hull_meV_per_atom": 72, "magnetic_order": "none"}, "notes_on_the_results": {"notes": ["By Löwdin's projections, Ta's d orbitals hold 4.12 electrons, and dxy + dx²−y² − (dxz + dyz)/2 − dz² is −0.35, with z along the axis of Vzz. These counts move charge from anions to cations, so they compare only between sites with like neighbours, and to about 0.03 electron. A positive imbalance makes Vzz more positive, but uneven p orbitals, which aren't counted, often outweigh it."]}, "run_times": {"this_property": ["r²SCAN single point with electric field gradients (8 atoms, 3,456 k-points): 14 s on 16 vCPUs (AMD EPYC).", "r²SCAN single point with electric field gradients (8 atoms, 1,458 k-points): 25 s on 4 vCPUs (AMD EPYC).", "r²SCAN single point (8 atoms, 686 k-points): 18 s on 4 vCPUs (Intel Xeon).", "Together these used 6.6 vCPU-minutes."]}}